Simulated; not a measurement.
{"formula": "Fr2RaAm2O7", "space_group": "I4/mmm", "property": "refractive index and optical absorption", "method": {"name": "r²SCAN by independent particles, moved to HSE06's gap, without excitons, local fields, phonons or spin–orbit coupling", "program": "dft", "known_error": "We have no test on magnets, and in our tests on 54 other crystals with direct gaps over 1.2 eV, it missed the refractive index measured below the gap by 3% on average."}, "notes": ["Spin–orbit coupling, which is left out, splits a partly filled f shell, and may change the gap and this spectrum markedly.", "The onsets share the error of HSE06's gap. We have no test on such magnets, and in our tests on four magnetic dioxides of actinides HSE06 missed the measured gap by 0.3 eV on average.", "The remaining notes are on the crystal's structure and ground state.", "Nearly all the compounds of Am, Fr and Ra from which the hull is built are copies of like elements' compounds, so a missing competing phase is likelier than usual.", "A partly filled 5f shell has several states in r²SCAN, and a calculation can end in one that is up to 0.1 eV per atom above the lowest, with another gap and another ranking of the magnetic orders. In our tests against measurement, r²SCAN bound trivalent americium too weakly, by about 0.8 eV for each Am atom, and tetravalent by 0.4. So it can make americium divalent where it really isn't.", "The ground state's moments on americium are the spins alone, without the orbital moments that spin–orbit coupling brings. In trivalent americium, the usual kind, the orbital moment cancels the spin, so americium may really have no moment.", "r²SCAN puts the filled 5f levels of americium too high and the empty ones too low, so the real gap may be much wider than r²SCAN's, as it was by 1.5 to 2 eV in our tests of three dioxides.", "With spin–orbit coupling a gap in r²SCAN is usually too narrow, so it needn't be nearer the real one than the gap without.", "r²SCAN can choose the wrong magnetic order, or give one to a crystal that really has none."], "caution": "Some of these results are doubtful; see the notes after them.", "structure": {"cell": {"a": 4.387, "c": 24.188}, "sites": [["Fr", "4e", 0, 0, 0.1907], ["Ra", "2a", 0, 0, 0], ["Am", "4e", 0, 0, 0.4106], ["O", "2b", 0, 0, 0.5], ["O", "4e", 0, 0, 0.3297], ["O", "8g", 0, 0.5, 0.0839]], "relaxed_in": "r²SCAN", "starting_structure": "a guess, made by putting other elements into another crystal's structure, with its cell estimated from like compounds, by learned potentials and a fit to DFT's volumes"}, "values": {"refractive_index_at_long_wavelengths": 2.15, "electronic_permittivity": 4.61, "refractive_index_at_589_nm": 2.25, "refractive_index_at_589_nm_by_polarisation": {"across c": 2.24, "along c": 2.28}, "birefringence_at_long_wavelengths": 0.063, "birefringence_at_589_nm": 0.047, "abbe_number": null, "onset_of_direct_absorption_at_1_per_μm_eV": 2.77, "onset_above_band_gap_eV": 0.04, "onset_of_direct_absorption_at_10_per_μm_eV": 3.74, "direct_absorption_at_589_nm_per_μm": 0, "efficiency_of_an_ideal_solar_cell_0.5_μm_thick_by_direct_absorption_percent": 7.1}, "ground_state": {"method": "r²SCAN", "program": "dft", "energy_above_hull_meV_per_atom": 0, "magnetic_order": "antiferromagnetic"}, "notes_on_the_results": {"notes": ["Every transition is moved up by 1.59 eV, which makes the least direct gap 2.73 eV, as in HSE06. That is also its band gap.", "The transition across r²SCAN's least direct gap is forbidden or nearly so: its Kane energy 2|p|²/m is under 0.01 eV. The first transition at that point whose mean Kane energy is 1 eV or more lies 1.88 eV higher.", "Some polarisation reaches 1 per μm at 2.76 eV, and at 2.99 eV all of them do, a spread of 0.23 eV. By axis, it is first reached at 2.76 eV across c and 2.99 eV along c.", "Up to 10 eV, the mean ε₂, smoothed by 0.1 eV, has 5 peaks, of which the lowest in energy and the most prominent are 0.88 at 3.1 eV, 4.2 at 4.3 eV, 6.1 at 5.4 eV and 4.5 at 7.3 eV.", "The mean index rises by 0.1098 from 656 to 486 nm, for an Abbe number of 11.4, which doesn't count, since the crystal absorbs at or near those wavelengths.", "Sunlight (AM1.5G) offers 3.8 mA/cm² above the band gap of 2.73 eV, of which a film 500 nm thick on a mirror, with no reflection at its front, absorbs 3.2. With only the radiative loss of a perfect absorber with that gap, a film's efficiency would be 7.1%. That is as uncertain as the absorption near the edge.", "The shift exceeds the gap that it corrects, so the strength of the absorption near the edge is uncertain. Where that absorption is strong, the index is uncertain too, even at long wavelengths. In a magnet one shift for all transitions is crude, and those within an ion's own shell, which colour many such crystals, are missing. With Am, spin–orbit coupling could lower the edge by anything from almost nothing to about 1.2 eV, and no value from this spectrum is corrected for that. If p, d or f levels of Am form a band edge, spin–orbit coupling mixes them, which can brighten a weak or forbidden transition, though not one that parity forbids, and can shrink the spread between polarisations. r²SCAN misplaces the f levels of Am, so the transitions from or to them are unreliable.", "The remaining notes are on the crystal's structure and ground state.", "The ground state's band edges weren't searched for again with spin–orbit coupling, so its gap with that may be too wide."]}, "run_times": {"this_property": ["HSE06 single point with band energies, 2 runs (24 atoms, 15 k-points, spin-polarised): 8.8 min (bands at 1 k-point) and 12 min (bands at 3 k-points) on 32 vCPUs (Intel Xeon).", "PBEsol+U single point, 2 runs (24 atoms, 9 k-points, spin-polarised): 31 to 44 s each on 4 vCPUs (Intel Xeon).", "PBEsol+U search for the lowest filling of the orbitals (24 atoms, 9 k-points, spin-polarised, light settings): 31 s on 4 vCPUs (Intel Xeon).", "HSE06 single point (24 atoms, 15 k-points, spin-polarised): 5.0 min on 32 vCPUs (Intel Xeon).", "r²SCAN single point with independent-particle optics, 2 runs (24 atoms, 100 k-points, spin-polarised): 32 s (1 k-point for the optics, 92 empty bands) and 38 min (148 empty bands, k·p interpolation between the k-points) on 16 vCPUs.", "Together these used 24 vCPU-hours."]}}